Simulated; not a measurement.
{"formula": "La5Co5Ga", "space_group": "Cmcm", "property": "Bader charges", "method": {"name": "r²SCAN, with Bader's analysis of the density", "program": "our DFT code", "known_error": "In our tests on over 100 crystals, our DFT code's and VASP's mean charges of an element differed by 0.01 e in the median, and by about 0.3 e at most, in perchlorates, where our DFT code's match a calculation with all the electrons."}, "notes": ["Sites are numbered by element in the order of the structure's list, and are given only where an element's atoms differ by 0.05 e or more.", "A Bader charge is not an oxidation state: in a salt it's usually smaller, and in an alloy it also counts how the atoms share the space.", "Our own script averages the atoms' charges, and gives any maximum of the density on a bond between two like atoms of a non-metal or metalloid to those atoms.", "Electrons between the atoms, as in an electride, count as an atom's unless the density has a maximum there.", "The remaining notes are on the crystal's structure and ground state.", "r²SCAN puts the magnetic metals Cr, Fe and Co too low in energy beside many of their compounds, so one that has been made can seem unstable, most of all where that element is among its competing phases.", "r²SCAN can give a metal moments that are too large, or that the real one lacks, and can choose the wrong order."], "caution": "The crystal's structure or ground state is in some doubt; see the notes after the results.", "values": {"mean_charges_e": {"La": 1.02, "Co": -0.92, "Ga": -0.52}, "charges_of_unlike_sites_e": {"La1": 0.85, "La2": 0.98, "La3": 1.15, "Co1": -1.01, "Co2": -1.07, "Co3": -0.71}, "mean_basin_volumes_Å3": {"La": 24.5, "Co": 19.5, "Ga": 20.8}}, "structure": {"cell": {"a": 4.405, "b": 9.677, "c": 22.59}, "sites": [["La", "4c", 0, 0.2994, 0.25], ["La", "8f", 0, -0.0204, 0.1583], ["La", "8f", 0, 0.2773, 0.0692], ["Co", "4c", 0, 0.6315, 0.25], ["Co", "8f", 0, 0.3548, 0.645], ["Co", "8f", 0, 0.437, 0.5462], ["Ga", "4a", 0, 0, 0]], "relaxed_in": "r²SCAN", "starting_structure": "a guess, made by putting other elements into another crystal's structure, and relaxing or resizing it with learned potentials"}, "ground_state": {"method": "r²SCAN", "program": "our DFT code", "energy_above_hull_meV_per_atom": 82, "magnetic_order": "antiferromagnetic"}, "notes_on_the_results": {"notes": ["The remaining notes are on the crystal's structure and ground state.", "In its magnetic order, a distortion shifts atoms by up to 0.03 Å, which is averaged out in the structure that is given."]}, "run_times": {"this_property": ["Our DFT code, r²SCAN single point with Bader charges (44 atoms, 96 k-points, spin-polarised): 18 min on 16 vCPUs (Intel Xeon)."]}}